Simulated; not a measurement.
{"formula": "ZnSiAsP", "space_group": "Cc", "property": "point defect", "of": {"defect": "Si on Zn's site"}, "method": {"name": "r²SCAN supercell at one k-point, searched from several starting structures in PBEsol, corrected for its size, and set against HSE06's band edges", "program": "VASP 6.6.1, with our DFT code for the band edges and the permittivity, and pydefect 0.10.1 for the correction"}, "notes": ["Charges from +2 to −2 were calculated, in a supercell of 48 atoms whose images lie 10.2 Å apart. There, at one mean-value k-point, away from Γ, VASP relaxed 19 defect structures with PBEsol, and then, with r²SCAN, the best at each charge that the defect held. A relaxation stops, often at its first step in the second functional, once it is predicted to gain under 4 meV more in the first or 8 meV in the second, and that gain is counted. One that runs out of steps may have up to 50 meV left. The size correction (after Kumagai and Oba) uses a static permittivity of 11.8 to 12.0 by axis.", "The remaining notes are on the crystal's structure and ground state.", "The gap in r²SCAN is typically 20 to 30% too narrow, by our tests."], "caution": "Some of these results are doubtful; see the notes after them.", "structure": {"cell": {"a": 7.771, "b": 7.766, "c": 6.576, "beta": 125.75}, "sites": [["Zn", "4a", 0, 0.1338, 0], ["Si", "4a", 0.0137, 0.3803, 0.4998], ["As", "4a", 0.1403, 0.1307, 0.7499], ["P", "4a", 0.1256, 0.3842, 0.2502]], "relaxed_in": "r²SCAN", "starting_structure": "a calculated one from the Open Quantum Materials Database"}, "values": {"host_band_gap_eV": 1.81, "stable_charges": [2, 1, 0], "transition_levels": [{"charges": "+2/+1", "above_valence_band_eV": 1.23, "below_conduction_band_eV": 0.58}, {"charges": "+1/0", "above_valence_band_eV": 1.58, "below_conduction_band_eV": 0.23}], "formation_energy_with_fermi_level_at_valence_band_top_eV": {"+2": -0.47, "+1": 0.76, "0": 2.34, "-1": 4.39, "-2": 6.4}, "formation_energy_with_fermi_level_in_mid_gap_eV": 1.34, "growth_for_these_energies": {"favours_the_defect": "most", "chemical_potentials_from_elements_at_0_K_eV": {"Si": 0.0, "Zn": -0.62}, "in_equilibrium_with": ["solid ZnSiAs₂ from the Materials Project", "solid SiAs (structure by analogy)"]}, "opposite_growth": {"chemical_potentials_from_elements_at_0_K_eV": {"Si": -0.45, "Zn": -0.22}, "in_equilibrium_with": ["solid ZnSiAs₂ from the Materials Project", "solid Zn₃As₂ from the Materials Project", "solid ZnAs₂ from the Materials Project"], "adds_to_formation_energy_eV": 0.85}, "unpaired_electrons": {"+2": 0, "+1": 1, "0": 0}, "capture_of_a_carrier": {"charge_before": 1, "captures": "hole", "zero_phonon_line_eV": 1.23, "relaxation_energy_eV": 0.24, "mean_phonon_energy_meV": 33, "huang_rhys_factor": 7.3, "classical_barrier_to_nonradiative_capture_eV": 1.04, "emission_peak_if_radiative_eV": 0.99, "emission_width_at_300_K_eV": 0.28}}, "ground_state": {"method": "r²SCAN", "program": "our DFT code", "energy_above_hull_meV_per_atom": 4, "magnetic_order": "none"}, "notes_on_the_results": {"notes": ["Aligned by the mean electrostatic potential, HSE06's valence-band top lies 0.27 eV below r²SCAN's, and its conduction-band bottom 0.11 eV above r²SCAN's, whose gap is 1.43 eV with the supercell's settings. Unless it is said below, a deep level stays put while those edges move, so its depth changes by that edge's shift.", "No negative state was found to be stable in the gap (though the crossing (0/−1) lies only 0.25 eV inside the conduction band).", "At a charge of +2, it has 2 P at 2.32 Å and 2 As at 2.40 Å, where Zn had 2 P at 2.36 Å and 2 As at 2.45 Å. At a charge of +1, with one unpaired electron and 53% of the atoms' spin on one Si, one As and one P, it has 2 P at 2.33 Å and 2 As at 2.42 Å, where Zn had 2 P at 2.36 Å and 2 As at 2.45 Å. At a charge of 0, it has 2 P at 2.29 to 2.34 Å, 1 As at 2.42 Å and 1 Si at 2.71 Å, where Zn had 2 P at 2.36 Å and 2 As at 2.45 Å (of which 1 As is now 3.52 Å away), and lies 1.2 Å off the site.", "At a charge of −2 it or the atoms near it can rearrange, but the best such structure that was found misses being stable by 0.45 eV where it comes nearest: it has 1 P at 2.41 Å, 1 Si at 2.42 Å and 2 As at 2.46 to 2.75 Å, where Zn had 2 P at 2.36 Å and 2 As at 2.45 Å (of which 1 P is now 3.11 Å away), and lies 0.5 Å off the site, and one P atom has moved 1.2 Å away from the defect's site.", "These energies put the crystal 4 meV per atom above its competing phases of other formulas, which is within the functional's error, so it is taken as level with them, which narrows the chemical potentials' range or fixes them.", "At a charge of +1 the defect can capture a hole from the valence-band top, which frees 1.23 eV. The atoms then move, by 2.4 amu^½ Å in mass-weighted distance, and give 0.24 eV to phonons, so the emission peaks at 0.99 eV. By the forces that set off that motion, the phonons' mean energy is 33 meV, and so the Huang–Rhys factor is 7.3. That makes the band 0.21 eV wide at half its height in the cold, and 0.28 eV at 300 K. The two states' parabolas cross 1.0 eV up, which is the classical barrier to capture without light. Any error in HSE06's gap passes into these energies. Stiff modes rule the phonons' mean energy, so the Huang–Rhys factor is a lower bound. In our tests in GaN, this method's emission peaks were 0.15 to 0.9 eV too low.", "With the Fermi level less than 0.23 eV above the valence-band top its energy is below zero, so it would form until it had pushed the Fermi level back.", "At a charge of −1, where it isn't stable, the last carriers may be the band's own, which only so small a cell holds near the defect. Only the nearest neighbours are listed, so longer bonds may be left out."], "on_the_method": {"known_error": "This sort of defect wasn't checked systematically, but donors' levels deeper than 0.1 eV were 0.4 eV from measured ones on average, and anion vacancies' 0.6 eV; formation energies were 0.5 eV off for Schottky and Frenkel pairs, nearly all in halides, and a like calculation of neutral oxygen vacancies was 0.8 eV off."}}, "run_times": {"this_property": ["Our DFT code, r²SCAN single point (8 atoms, 60 k-points): 10 s on 4 vCPUs (AMD EPYC).", "Our DFT code, HSE06 single point with band energies (8 atoms, 100 k-points, bands at 3 k-points): 83 s on 16 vCPUs (AMD EPYC).", "Our DFT code, r²SCAN single point with band energies (8 atoms, 128 k-points, bands at 4 k-points): 17 s on 4 vCPUs (AMD EPYC).", "Our DFT code, r²SCAN DFPT Γ-point phonons, permittivity and Born charges with their ground state (8 atoms, 128 k-points, 432-point k-mesh for the density and further k-points of its own for the field's response): 75 s on 16 vCPUs (AMD EPYC).", "pydefect, finite-size charge corrections, 20 runs: 2 s each on 4 vCPUs (AMD EPYC), summing to 40 s.", "Its runs, timed or not, include those on the perfect crystal, and any on an element, but not those behind its hull of competing phases."]}}